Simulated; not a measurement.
{"formula": "Mg2HfPt9", "space_group": "P4/mmm", "property": "optical response and colour of a metal", "method": {"name": "r²SCAN", "program": "dft", "known_error": "In our tests on 21 metals, its reflectance near 633 nm missed the measured one by 4 percentage points in the median, but by 19 to 28 in copper, TiN and AuAl₂, and in an earlier test by 38 in VN."}, "notes": ["The spectrum is that of independent particles, without local fields or spin–orbit coupling. The free electrons' damping isn't calculated, but taken as 0.1 eV. The transitions between bands are smeared by 0.1 eV, and their lifetimes, which would smooth peaks and dips, are left out.", "A reflectance is a flat surface's at normal incidence, and the colour is that of its mirror reflection in daylight. They and ε are means over polarisations. The film is free-standing and has that mean ε, and the sunlight is AM1.5G. The sphere is far smaller than the wavelength, and a value for a range is a mean over photon energy. The dip is the lowest clear local minimum from 390 to 750 nm, and its place is only rough.", "The lowest plasmon is taken as the first energy at which ε₁ rises through zero with an ε₂ under 2, or under 5 if that zero is sharp. The strongest peak of energy loss can lie far higher. Over 8 eV ε₁ often grazes zero, so the plasmon can be many eV wide, and another zero could have counted. Its energy hasn't been tested against measurement."], "structure": {"cell": {"a": 3.96, "c": 11.824}, "sites": [["Mg", "2g", 0, 0, 0.3376], ["Hf", "1a", 0, 0, 0], ["Pt", "1c", 0.5, 0.5, 0], ["Pt", "2e", 0, 0.5, 0.5], ["Pt", "2h", 0.5, 0.5, 0.3345], ["Pt", "4i", 0, 0.5, 0.1688]], "relaxed_in": "r²SCAN", "starting_structure": "a calculated one from the Alexandria database"}, "values": {"unscreened_plasma_energy_of_free_electrons_eV": 4.83, "least_unscreened_plasma_energy_over_polarisations_eV": 4.14, "polarisation_of_plasmon_and_onset": "across c", "lowest_plasmon_eV": 21.33, "interband_onset_eV": null, "reflectance_percent": {"450 nm": 69, "550 nm": 59, "633 nm": 54, "650 nm": 52}, "permittivity_at_633_nm": {"ε1": 11, "ε2": 26}, "dip_in_reflectance": {"wavelength_nm": 680, "reflectance_percent": 52}, "interband_ε2": {"0.5 eV": 40, "0.75 eV": 33, "1 eV": 29, "1.25 eV": 28, "1.5 eV": 25, "2 eV": 27, "3 eV": 14, "5 eV": 8.4}, "colour_CIELAB": {"L*": 82, "a*": -2, "b*": -8, "C*": 8}, "sunlight_absorbed_by_an_opaque_piece_percent": 39, "daylight_through_a_10_nm_film_percent": 12, "width_of_hyperbolic_range_eV": 0.0, "absorption_of_a_small_sphere_in_water_um2_per_um3": {"400 to 700 nm": 9.6, "700 to 1350 nm": 5.1}, "mean_interband_ε2_from_800_to_2500_nm": 30}, "ground_state": {"method": "r²SCAN", "program": "dft", "energy_above_hull_meV_per_atom": 6, "magnetic_order": "none"}, "notes_on_the_results": {"notes": ["The free electrons' plasma energy is 4.83 eV (5.1 across c and 4.1 along c). The plasmon is given for light polarised across c, where the crystal conducts best. That polarisation's ε₁ first rises through zero at 1.34 eV, but with an ε₂ of 26 that is too damped to count as a plasmon. The lowest zero that is sharp, or has little loss, is the plasmon at 21.33 eV.", "Up to 8 eV, the mean ε₂ of the transitions between bands has a local peak of 39 at 2.4 eV. For light polarised across c, the ε₂ of the transitions between bands is already over 1 at 0.3 eV, the lowest energy that is looked at, so no onset is given. A clear window, in which it stays under 1 just above the plasmon, is looked for only where the plasmon lies under 5 eV.", "The absorption of a small sphere of it in water has no strong, clear peak between 0.5 and 5 eV, but rises to 64 μm² per μm³ by 5 eV. The sphere's plasmon needs ε₁ near −3.5 and a small ε₂."]}, "run_times": {"this_property": ["r²SCAN single point with independent-particle optics (12 atoms, 324 k-points, 162-point k-mesh for the optics, 213 bands, k·p interpolation between the k-points): 4.4 min on 4 vCPUs (Intel Xeon)."]}}